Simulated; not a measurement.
{"formula": "PbCl2", "space_group": "Pnma", "property": "refractive index and optical absorption", "method": {"name": "r²SCAN+rVV10 by independent particles, moved to HSE06's gap, without excitons, local fields, phonons or spin–orbit coupling", "program": "dft", "known_error": "In our tests on 54 crystals with direct gaps over 1.2 eV, it missed the refractive index measured below the gap by 3% on average, while Abbe numbers were about a quarter too high, and absorption near the edge was often only half the measured."}, "notes": ["The onsets share the error of HSE06's gap. In our tests on ten halides of Tl or Pb, HSE06 without spin–orbit coupling missed the measured gap by 0.3 eV on average, either way.", "In our tests on five halides of Tl or Pb, HSE06's gap with the coupling was 0.4 to 1.0 eV narrower than the measured one.", "Coordinates of k are in the reciprocal axes of the conventional cell.", "The remaining notes are on the crystal's structure and ground state.", "Without spin–orbit coupling, the gap in r²SCAN+rVV10 of a halide of Tl or Pb is typically about 10% too narrow.", "With spin–orbit coupling a gap in r²SCAN+rVV10 is usually too narrow, so it needn't be nearer the real one than the gap without."], "caution": "Some of these results are doubtful; see the notes after them.", "structure": {"cell": {"a": 7.564, "b": 4.52, "c": 9.05}, "sites": [["Pb", "4c", 0.2382, 0.25, 0.0966], ["Cl", "4c", 0.0207, 0.25, 0.8382], ["Cl", "4c", 0.1422, 0.25, 0.4247]], "relaxed_in": "r²SCAN+rVV10", "starting_structure": "a measured one from the Crystallography Open Database"}, "values": {"refractive_index_at_long_wavelengths": 2.18, "electronic_permittivity": 4.75, "refractive_index_at_589_nm": 2.26, "refractive_index_at_589_nm_by_polarisation": {"along a": 2.24, "along b": 2.27, "along c": 2.25}, "birefringence_at_long_wavelengths": 0.027, "birefringence_at_589_nm": 0.029, "abbe_number": 22, "onset_of_direct_absorption_at_1_per_μm_eV": 4.97, "onset_above_band_gap_eV": 0.16, "onset_of_direct_absorption_at_10_per_μm_eV": 5.07, "direct_absorption_at_589_nm_per_μm": 0, "efficiency_of_an_ideal_solar_cell_0.5_μm_thick_by_direct_absorption_percent": 0.0}, "measured": ["Measured: electronic permittivity 4.5 (square of refractive index).", "Measured: refractive index 2.199 (298 K).", "Measured: refractive index 2.2 (cotunnite, at 589 nm).", "Measured: refractive index 2.217 (cotunnite, at 589 nm, natural mineral).", "Measured: refractive index 2.199 (cotunnite, at 589 nm).", "Measured: refractive index 2.217 (cotunnite, at 589 nm).", "Measured: refractive index 2.217 (293 K).", "Measured: refractive index 2.2172 (cotunnite, at 589 nm, anisotropic crystal)."], "ground_state": {"method": "r²SCAN+rVV10", "program": "dft", "energy_above_hull_meV_per_atom": 0, "magnetic_order": "none"}, "notes_on_the_results": {"notes": ["Every transition is moved up by 0.58 eV, which makes the least direct gap 4.97 eV, as in HSE06. The band gap in HSE06 is 4.81 eV, and without phonons nothing is absorbed between the two.", "The transition across r²SCAN+rVV10's least direct gap, at a point near k = (0.33, 0.31, 0), is allowed: its Kane energy 2|p|²/m is 1.02 eV, as a mean over polarisations (0.06 along a, 3.0 along b and 0.00 along c).", "The polarisations' onsets lie close together: their spread, from where one reaches 1 per μm to where all do, is 0.03 eV.", "Up to 12 eV, the mean ε₂, smoothed, has peaks of 11 at 5.9 eV and 11 at 6.8 eV.", "Spin–orbit coupling, which is left out, narrows the least direct gap by 0.67 eV, and may move the onsets by as much."]}, "run_times": {"this_property": ["HSE06 single point with band energies (12 atoms, 16 k-points, bands at 9 k-points): 20 s on 16 vCPUs (AMD EPYC).", "r²SCAN+rVV10 single point with independent-particle optics, 2 runs (12 atoms, 48 k-points): 21 s (1 k-point for the optics, 29 empty bands) and 3.2 min (57 empty bands) on 4 vCPUs (AMD EPYC).", "Together these used 20 vCPU-minutes."]}}